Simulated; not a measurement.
{"material": "amorphous Ni₄₅Hf₃₁P₂₄", "family": "amorphous metals", "design": {"base": "Ni", "second": "Hf", "second_percent": 31, "third": "P", "third_percent": 24, "fourth": null, "fourth_percent": 0}, "nominal_atomic_percent": {"Hf": 31.0, "Ni": 45.0, "P": 24.0}, "method": "The learned potential PET-MAD-S 1.6 cooled 6 melts of about 100 atoms (starting temperature 2200 to 2500 K) at 24 to 27 K/ps, with its pressure corrected to DFT's, to 45% of their starting temperature, and then to 300 K in a few ps. r²SCAN then relaxed each glass's atoms and volume at 0 K. So fast a quench leaves more disorder than a real glass has, and the composition may really crystallise or unmix. VASP then calculated the cells in r²SCAN at one k-point, without spin. A cell counts as relaxed if no force is over 0.15 eV/Å. For the moduli, our DFT code relaxed the atoms of each cell further, to a tolerance of 0.01 eV/Å, in r²SCAN at one k-point, at VASP's volume and with spin treated as in VASP. In the cells that gave moduli, atoms moved by up to 0.29 Å, so some of the moduli are of a slightly different structure from the other values'. Our DFT code then relaxed the atoms again under each of six strains, at ±1%. A cell gives no moduli if an atom then moves by over 0.15 Å. The cells that stay elastic may be stiffer than the others. A standard error from two or three cells can be far too small. One k-point is coarse for a metal, so a finer mesh could move the moduli either way. The moduli are Voigt's averages, an upper bound. Neighbours are counted within the mean of their solid-angle shells (but within 0.4 Å of the sum of their covalent radii for a pair of B or P with B, Si, P or Ge), and their means are over the atoms. The mean bond length averages each kind of bond's median. In the list of neighbours alone, the pairs of Hf with any metal are instead counted up to the first minimum in each pair's radial distribution function, pooled over our metallic glasses: 4.02 Å for Hf–Hf and 3.62 Å for Hf–Ni. Those minima are broad, and cutoffs that were 0.1 Å shorter would lower the count around Hf by 2%. The longest of those pairs needn't touch. The solid-angle shells leave out a large atom's furthest neighbours, so the mean coordination number is under this list's average of 12.3, and the mean bond length is shorter than it would be over this list's pairs. Counts up to those minima weren't in the check against measurements. The formation energy is from the elements' crystals and molecules, whose runs had their own cutoff and k-meshes, with no correction.", "check_against_measurements": {"summary": "Against measurements on amorphous metals, this method's mean error, and its root-mean-square error in a change, were: density 3% high and 9% (31 cases); Young's modulus 9% low and 17% (58 cases, and 2 with no value). Over amorphous materials of all sorts, they were 1% high and 2% for 50 bond lengths, and 1% high and 13% for 53 coordination numbers. No formation energy or thermal conductivity was compared. Magnetisations were compared almost only for alloys rich in Fe, Co and Ni. The spins start parallel, so a dilute alloy can keep a moment here and really be no ferromagnet, as Co₄₅Y₅₅ did, with 0.12 T. Moduli for which DFT relaxed the atoms under strain, as here, weren't compared with measurements. In those that were, a learned potential proposed how the atoms shift, which relaxes them less fully, and so gives stiffer values. So this record's method is probably further below measured moduli, on average, than that comparison shows.", "properties": {"density": {"bar": "missed, with an error in a change of 9%, against a bar of 5.5% and 80% for predicting no change", "least_change_taken_as_resolved": "10%"}, "Young's modulus": {"bar": "unchecked", "least_change_taken_as_resolved": "22%"}}}, "density_g_per_cm3": {"mean": 10.443, "standard_error": 0.016, "cells": 6}, "youngs_modulus_gpa": {"mean": 137.87, "standard_error": 3.805, "cells": 3}, "mean_coordination": {"mean": 11.103, "standard_error": 0.055, "cells": 6}, "mean_bond_length_angstrom": {"mean": 2.665, "standard_error": 0.002, "cells": 6}, "formation_energy_ev_per_atom": {"mean": -0.743, "standard_error": 0.002, "cells": 6}, "reuss_lower_bound_on_youngs_modulus_gpa": 133.254, "neighbours": {"Hf": {"Hf": {"number": 5.355, "median_distance_angstrom": 3.458}, "Ni": {"number": 7.457, "median_distance_angstrom": 2.788}, "P": {"number": 3.758, "median_distance_angstrom": 2.699}}, "Ni": {"Hf": {"number": 5.137, "median_distance_angstrom": 2.788}, "Ni": {"number": 3.963, "median_distance_angstrom": 2.565}, "P": {"number": 2.163, "median_distance_angstrom": 2.274}}, "P": {"Hf": {"number": 4.854, "median_distance_angstrom": 2.699}, "Ni": {"number": 4.056, "median_distance_angstrom": 2.274}}}, "notes_on_the_results": {"remarks": ["Cell 1 gave no elastic constants. An atom moved by over 0.15 Å under a strain of 1%, which doesn't count as elastic.", "Cell 3 gave no elastic constants. An atom moved by over 0.15 Å under a strain of 1%, which doesn't count as elastic.", "Cell 6 gave no elastic constants. An atom moved by over 0.15 Å under a strain of 1%, which doesn't count as elastic."]}, "run_times": ["tight r²SCAN relaxation in our DFT code, 6 runs (100 atoms): 36 to 77 s each on 16 vCPUs (AMD EPYC, Intel Xeon).", "r²SCAN relaxations in our DFT code at a strain of each sign, 29 runs (100 atoms): 62 to 206 s each on 16 vCPUs (AMD EPYC, Intel Xeon)."]}